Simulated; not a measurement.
{"formula": "TiF3", "space_group": "R-3c", "property": "relaxed structure and ground state", "method": {"name": "revPBE+D3", "program": "dft", "in_general": "The crystal is relaxed with density functional theory in a plane-wave PAW code, using revPBE+D3, with spin. That is revPBE, a GGA functional, with the D3(BJ) correction for dispersion forces. DFT starts from a learned potential's guess (PET-MAD or PET-OMat) where that lies near the starting structure, and from the starting structure too where the guess goes far. A few collinear magnetic orders are tried wherever a moment survives, and the relaxation keeps the starting symmetry unless such an order lowers it. All this is at 0 K, for perfectly ordered crystals, without zero-point energy, spin–orbit coupling or a Hubbard U.", "caveats": ["The ground state's runs didn't search the filling of the open d or f shell, so a state of lower energy, perhaps with a gap, may have been missed."]}, "structure": {"cell": {"a": 5.413, "c": 13.728}, "sites": [["Ti", "6b", 0, 0, 0], ["F", "18e", 0.4269, 0, 0.25]], "relaxed_in": "revPBE+D3", "starting_structure": "a measured one from the Crystallography Open Database", "before_relaxation": {"space_group": "R-3c", "cell": {"a": 5.434, "c": 13.642}, "sites": [["Ti", "6b", 0, 0, 0], ["F", "18e", 0.4397, 0, 0.25]]}}, "values": {"volume_Å3_per_atom": 14.52, "density_g_per_cm3": 3.0, "formation_energy_eV_per_atom": -3.143, "band_gap_eV": 0.0, "magnetic_order": "ferromagnetic", "net_spin_moment_μB_per_formula_unit": 1.0, "largest_atomic_spin_moment_μB": 0.73}, "measured": ["Measured at an unlisted temperature: a = 5.434 Å and c = 13.642 Å (Hoppe and Becker, Zeitschrift für anorganische und allgemeine Chemie 568, 126, 1989; COD 1540115). The relaxed volume is 0.1% smaller. In the measured cell, the relaxed fractional coordinates put every atom within 0.07 Å of its measured place."], "notes_on_the_results": {"notes": ["Relaxed TiF₃: space group R-3c, 8 atoms in the primitive cell, 14.52 Å³ per atom, 3.00 g/cm³", "Neighbours: Ti has 6 F at 1.98 Å [TiF₆ octahedron]. F has 2 Ti at 1.98 Å (157° apart). The shortest Ti–Ti distance is 3.87 Å.", "DFT ends in this structure both from the starting structure and from a learned potential's guess.", "Formation energy: −3.143 eV per atom, from ω-Ti (space group P6/mmm; revPBE+D3 puts this form 19 meV per atom lower than hcp Ti) and F₂ molecules.", "Magnetism: ferromagnetic, with a net moment of 1.00 μB per formula unit (μ₀M = 0.201 T). The pairs that F bridges at over 140° are Ti–F–Ti at 3.87 Å (157°). The moments within atomic spheres, whose radii are about 0.4 of each atom's shortest bond and so grow with it, are Ti 0.73 μB.", "This is the lowest state found from 12 collinear starts. On the structure relaxed from parallel spins, rougher runs with fewer k-points give the states these energies in meV per Ti, by the share of Ti–Ti pairs that are opposed: parallel, 0; 1/6 at 3.87 Å and 1/3 at 5.41 Å, +23; 1/3 at 3.87 Å and 2/3 at 5.41 Å, +35; half at 3.87 Å and none at 5.41 Å, +46. With each relaxed and with the full k-points, the best other state of short period lies 26 meV per Ti higher. An order that turns over less often, as with two layers up and two down, or unevenly, as with one spin in four, lies closer to parallel spins, at +15.9 meV per Ti with the full k-points, but isn't counted as the best other state. The list leaves out further states, from +56 up.", "The Ti ions lie on a symmetry axis with their d level partly filled. Uniform strains that split it led to no clearly lower state, but no run started from a Jahn–Teller distortion that alternates from ion to ion. So revPBE+D3 could have missed a gap that needs such a distortion, or an order of the orbitals or charges.", "Band gap (revPBE+D3): none, so it is a metal. The density of states at the Fermi level, averaged over about 0.1 eV, is 0.68 per eV per atom. Its spin polarisation is 100%, in favour of the majority spin. It is a half-metal: the minority spin has a gap of 6.09 eV, with the Fermi level 5.45 eV above the gap's lower edge."]}, "run_times": {"this_calculation": ["revPBE+D3 single point, 17 runs: from 4 s (8 atoms, 108 k-points, spin-polarised) to 11 s (16 atoms, 108 k-points, spin-polarised, light settings) on 4 vCPUs (AMD EPYC), summing to 2.0 min.", "revPBE+D3 single point, 3 runs (spin-polarised): from 9 s (32 atoms, 64 k-points, light settings) to 48 s (32 atoms, 256 k-points) on 16 vCPUs, summing to 69 s.", "revPBE+D3 relaxation, 3 runs (spin-polarised): from 8 s (8 atoms, 7×7×7 k-mesh, 10 steps) to 46 s (32 atoms, 100 k-points, 6 steps) on 16 vCPUs (AMD EPYC), summing to 81 s.", "revPBE+D3 relaxation (8 atoms, 5×5×5 k-mesh, spin-polarised, 4 steps): 6 s on 4 vCPUs (AMD EPYC).", "revPBE+D3 single point (8 atoms, 196 k-points, spin-polarised, light settings): 7 s on 4 vCPUs (AMD EPYC).", "revPBE+D3 single point (8 atoms, 196 k-points, spin-polarised, light settings): 6 s on 16 vCPUs (AMD EPYC).", "revPBE+D3 single point with band energies (8 atoms, 1,024 k-points, bands at 189 k-points, spin-polarised): 7 s on 16 vCPUs (AMD EPYC).", "revPBE+D3 single point with band energies (8 atoms, 1,024 k-points, bands at 3 k-points, spin-polarised): 8 s on 4 vCPUs (AMD EPYC).", "s-dftd3, D3 dispersion energies at several volumes (8 atoms): 1 s on 4 vCPUs (AMD EPYC).", "Together these used 53 vCPU-minutes."]}}